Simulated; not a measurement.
{"material": "amorphous Si₅₂H₃₈O₁₀ at 1.826 g/cm³", "family": "covalent amorphous films", "design": {"base": "Si", "second": "H", "second_percent": 38, "third": "O", "third_percent": 10, "fourth": null, "fourth_percent": 0, "packing": 85}, "nominal_atomic_percent": {"H": 38.0, "O": 10.0, "Si": 52.0}, "method": "One cell of this glass, which learned potentials quenched from the melt and DFT then relaxed. One cell's values scatter about the glass's. Springs hindered gas molecules from forming while it was hot, and O from bonding to C or H. The density is an input. So fast a quench leaves far more dangling bonds than a real film has, and the composition may really crystallise or unmix. VASP then calculated the cells in r²SCAN+rVV10 at one k-point, without spin. A cell counts as relaxed if no force is over 0.15 eV/Å. A learned potential proposes how the ions follow a strain or a field, and directions in which it slides are pinned. That can leave one cell's modulus a fifth too high. The moduli are Voigt's averages, an upper bound. Neighbours are counted within 0.4 Å of the sum of their covalent radii but not across four-membered rings, and their means are over the atoms other than hydrogen. The mean bond length averages each kind of bond's median, and leaves out bonds to hydrogen. The formation energy is from the elements' crystals and molecules, whose runs had their own cutoff and k-meshes, with no correction. The electrons' responses are plain r²SCAN's. The spectrum is of independent electrons on a finer mesh, with the empty bands raised by HSE06's shift. The index is at 633 nm, from ε∞ in a finite field, with that spectrum's dispersion. A defect's absorption can pull a cell's index below √ε∞.", "check_against_measurements": {"summary": "Against measurements on deposited films, at their measured densities, this method's mean error, and its root-mean-square error in a change, were: Young's modulus 15% high and 31% (9 cases, and 4 with no value); index 31% high and 76% (10 cases, and 7 with no value); dielectric constant κ 4% low and 23% (13 cases, and 1 with no value). Over amorphous materials of all sorts, they were 1% high and 2% for 50 bond lengths, and 1% high and 13% for 53 coordination numbers. The index did no better than predicting no change. No formation energy or thermal conductivity was compared.", "properties": {"Young's modulus": {"bar": "missed, with an error in a change of 31%, against a bar of 22% and 143% for predicting no change", "least_change_taken_as_resolved": "37%"}, "dielectric constant κ": {"bar": "missed, with an error in a change of 23%, against a bar of 15% and 40% for predicting no change", "least_change_taken_as_resolved": "27%"}, "mean bond length": {"bar": "missed, with an error in a change of 2.7% among films, against a bar of 2% and 22% for predicting no change", "least_change_taken_as_resolved": "4%"}, "mean coordination number": {"bar": "missed, with an error in a change of 13% (15% among films), against a bar of 10% and 69% for predicting no change", "least_change_taken_as_resolved": "17%"}}, "failed": {"refractive index": "an error in a change of 76%, against a bar of 3.5% and 18% for predicting no change"}}, "atoms_in_the_cell": {"H": 52, "O": 14, "Si": 71}, "density_g_per_cm3": 1.826, "youngs_modulus_gpa": 46.093, "mean_coordination": 3.647, "mean_bond_length_angstrom": 2.195, "formation_energy_ev_per_atom": -0.302, "pressure_gpa": 0.78, "static_dielectric_constant": 7.359, "refractive_index": 2.713, "bulk_modulus_gpa": 34.393, "shear_modulus_gpa": 18.053, "electronic_dielectric_constant": 6.025, "hse06_gap_between_levels_at_gamma_ev": 1.99, "failures": [], "structure_from_the_learned_potential": {"cubic_cell_side_angstrom": 12.734, "positions_angstrom": {"H": [[1.426, 3.428, 11.06], [2.225, 5.022, 8.425], [9.693, 12.449, 9.588], [3.821, 5.497, 9.988], [7.268, 6.955, 7.752], [1.913, 12.351, 5.15], [3.741, 11.136, 6.076], [0.826, 7.853, 4.345], [1.207, 12.528, 10.654], [6.333, 2.582, 7.664], [9.136, 4.315, 3.086], [10.926, 4.606, 0.711], [11.975, 0.053, 8.947], [2.128, 1.253, 6.543], [6.041, 3.924, 3.623], [1.121, 10.576, 0.825], [4.697, 5.957, 2.468], [2.431, 8.756, 2.004], [1.69, 10.077, 4.565], [9.041, 7.884, 9.522], [1.942, 1.277, 8.936], [5.168, 11.656, 9.864], [2.529, 5.158, 11.944], [3.167, 0.167, 1.618], [4.083, 8.917, 3.083], [3.87, 0.627, 5.117], [3.11, 1.206, 11.035], [2.501, 6.002, 3.394], [8.661, 10.253, 11.064], [6.202, 9.042, 9.054], [8.326, 12.356, 6.263], [1.561, 0.637, 0.519], [9.039, 9.818, 5.311], [6.369, 11.276, 1.782], [10.501, 2.983, 10.0], [8.515, 11.233, 3.497], [0.059, 11.689, 7.012], [5.913, 12.283, 6.287], [9.765, 11.157, 1.519], [7.053, 0.136, 4.283], [4.405, 11.532, 3.144], [5.065, 10.464, 12.64], [4.779, 1.079, 2.958], [6.963, 11.19, 8.3], [5.209, 10.061, 4.861], [5.471, 5.746, 0.272], [10.442, 11.478, 6.861], [10.415, 0.98, 6.963], [9.582, 6.56, 0.39], [7.869, 1.23, 2.565], [12.082, 3.471, 2.436], [3.131, 10.544, 1.403]], "O": [[6.609, 3.306, 0.651], [7.265, 9.228, 6.745], [8.313, 4.53, 11.783], [6.526, 4.174, 9.782], [4.739, 3.36, 11.466], [8.547, 5.567, 9.305], [7.293, 12.327, 10.753], [4.167, 3.347, 8.883], [4.052, 2.746, 1.131], [6.736, 6.522, 10.98], [5.666, 1.09, 12.389], [9.176, 2.77, 1.039], [5.919, 1.646, 9.847], [7.971, 1.975, 11.549]], "Si": [[9.576, 5.199, 8.066], [0.971, 3.456, 12.48], [11.091, 12.036, 9.868], [12.568, 2.065, 2.617], [9.145, 4.99, 4.412], [8.925, 9.843, 3.833], [11.51, 9.713, 9.55], [0.826, 6.945, 9.931], [0.065, 7.083, 1.288], [5.201, 6.853, 5.331], [5.311, 3.155, 9.96], [8.011, 11.326, 11.865], [11.211, 4.064, 9.242], [5.197, 8.822, 4.053], [6.913, 2.516, 6.315], [1.488, 11.464, 4.042], [2.352, 7.672, 0.998], [5.353, 3.382, 4.829], [1.773, 2.672, 6.815], [12.118, 5.19, 0.053], [4.664, 6.461, 7.553], [9.231, 1.358, 1.986], [11.039, 6.253, 4.973], [2.407, 0.389, 10.026], [10.885, 1.067, 3.825], [7.283, 8.357, 0.839], [2.688, 3.679, 1.392], [9.441, 7.979, 12.686], [3.856, 4.989, 5.569], [0.09, 5.401, 6.224], [11.363, 8.902, 0.877], [11.88, 11.581, 4.028], [0.06, 10.355, 12.544], [5.24, 2.617, 0.091], [9.644, 12.272, 0.538], [3.799, 11.395, 9.362], [8.943, 3.657, 6.285], [6.291, 9.948, 7.864], [7.425, 6.547, 4.654], [5.854, 7.002, 12.307], [10.705, 2.13, 6.062], [11.787, 8.849, 7.4], [1.966, 2.664, 3.355], [6.414, 10.478, 0.532], [7.902, 7.707, 6.639], [3.038, 9.305, 10.005], [7.094, 0.266, 5.755], [11.618, 5.947, 10.616], [7.54, 5.204, 10.489], [3.999, 1.661, 4.065], [11.712, 10.942, 6.3], [3.253, 5.855, 2.112], [11.668, 12.392, 12.119], [6.715, 1.03, 11.114], [10.156, 7.254, 6.898], [3.732, 7.987, 11.834], [12.293, 7.629, 3.576], [3.147, 11.641, 2.377], [3.055, 8.215, 7.816], [2.81, 6.129, 10.859], [3.255, 4.149, 7.8], [4.041, 10.329, 7.285], [0.253, 1.333, 0.405], [12.359, 3.352, 7.326], [1.732, 4.235, 5.044], [7.306, 8.316, 3.161], [11.097, 9.601, 3.063], [0.845, 7.331, 7.582], [8.068, 3.174, 12.653], [0.789, 9.23, 10.608], [10.188, 7.934, 10.461]]}}, "structure_relaxed_by_dft": {"cubic_cell_side_angstrom": 12.734, "positions_angstrom": {"H": [[1.467, 3.435, 11.041], [2.299, 5.099, 8.473], [9.703, 12.45, 9.516], [3.812, 5.526, 10.036], [7.255, 6.898, 7.717], [1.906, 12.404, 5.053], [3.773, 11.172, 6.065], [0.795, 7.869, 4.369], [1.252, 12.416, 10.761], [6.321, 2.423, 7.632], [9.149, 4.253, 3.113], [10.93, 4.601, 0.7], [12.016, 0.052, 8.927], [2.147, 1.238, 6.728], [6.021, 3.912, 3.608], [1.032, 10.574, 0.876], [4.632, 5.948, 2.518], [2.39, 8.796, 2.049], [1.702, 10.109, 4.516], [9.054, 7.911, 9.453], [1.94, 1.337, 9.171], [5.202, 11.63, 9.876], [2.495, 5.219, 12.005], [3.196, 0.181, 1.541], [4.056, 8.818, 3.081], [3.796, 0.673, 5.193], [3.147, 1.083, 11.243], [2.403, 6.003, 3.388], [8.679, 10.253, 11.1], [6.242, 9.116, 9.077], [8.406, 12.361, 6.072], [1.538, 0.632, 0.521], [9.038, 9.861, 5.312], [6.419, 11.279, 1.838], [10.49, 2.984, 10.022], [8.503, 11.234, 3.444], [0.104, 11.659, 6.972], [5.99, 12.254, 6.179], [9.805, 11.118, 1.487], [7.043, 0.158, 4.141], [4.388, 11.43, 3.024], [5.066, 10.486, 12.703], [4.733, 0.989, 3.012], [7.028, 11.216, 8.209], [5.143, 10.027, 4.86], [5.429, 5.769, 0.339], [10.455, 11.465, 6.847], [10.446, 0.965, 6.975], [9.577, 6.538, 0.395], [7.828, 1.289, 2.543], [12.102, 3.505, 2.419], [3.041, 10.565, 1.256]], "O": [[6.634, 3.329, 0.646], [7.227, 9.185, 6.72], [8.35, 4.536, 11.78], [6.568, 4.149, 9.785], [4.756, 3.367, 11.466], [8.55, 5.598, 9.312], [7.304, 12.324, 10.782], [4.202, 3.345, 8.868], [4.062, 2.788, 1.138], [6.71, 6.491, 11.012], [5.685, 1.103, 12.421], [9.208, 2.76, 1.033], [5.919, 1.63, 9.867], [7.985, 1.975, 11.558]], "Si": [[9.578, 5.216, 8.073], [0.983, 3.47, 12.453], [11.099, 12.039, 9.828], [12.55, 2.08, 2.591], [9.14, 4.97, 4.419], [8.897, 9.852, 3.834], [11.522, 9.712, 9.534], [0.822, 6.959, 9.932], [0.048, 7.123, 1.262], [5.192, 6.8, 5.348], [5.332, 3.151, 9.961], [8.024, 11.331, 11.892], [11.205, 4.051, 9.248], [5.157, 8.775, 4.072], [6.916, 2.49, 6.283], [1.492, 11.486, 3.964], [2.337, 7.726, 1.022], [5.335, 3.364, 4.817], [1.783, 2.67, 6.897], [12.118, 5.205, 0.048], [4.709, 6.448, 7.621], [9.207, 1.363, 1.995], [11.034, 6.247, 4.97], [2.436, 0.354, 10.164], [10.871, 1.083, 3.826], [7.272, 8.357, 0.846], [2.68, 3.697, 1.386], [9.417, 7.951, 12.668], [3.844, 4.966, 5.576], [0.102, 5.402, 6.199], [11.313, 8.927, 0.846], [11.877, 11.584, 3.994], [0.025, 10.375, 12.534], [5.257, 2.639, 0.104], [9.656, 12.272, 0.552], [3.824, 11.401, 9.37], [8.929, 3.666, 6.322], [6.314, 9.97, 7.847], [7.41, 6.52, 4.621], [5.83, 6.994, 12.328], [10.704, 2.134, 6.085], [11.803, 8.841, 7.376], [1.943, 2.659, 3.339], [6.426, 10.497, 0.575], [7.891, 7.678, 6.614], [3.043, 9.318, 10.023], [7.145, 0.262, 5.614], [11.612, 5.945, 10.604], [7.55, 5.205, 10.497], [3.956, 1.644, 4.085], [11.727, 10.937, 6.275], [3.193, 5.877, 2.125], [11.655, 12.419, 12.09], [6.722, 1.03, 11.137], [10.147, 7.266, 6.886], [3.731, 8.024, 11.865], [12.28, 7.64, 3.57], [3.129, 11.632, 2.267], [3.098, 8.25, 7.823], [2.791, 6.158, 10.896], [3.286, 4.194, 7.818], [4.05, 10.374, 7.283], [0.242, 1.349, 0.383], [12.367, 3.371, 7.334], [1.732, 4.162, 5.069], [7.279, 8.313, 3.171], [11.069, 9.6, 3.049], [0.887, 7.34, 7.573], [8.097, 3.184, 12.653], [0.788, 9.242, 10.613], [10.173, 7.935, 10.436]]}}, "run_times": ["melt and quenches on learned NEPs in LAMMPS, and an anneal on PET-MAD-S 1.6, 6 runs (136 to 138 atoms): 6,811 to 7,817 s each on 4 vCPUs (AMD EPYC).", "r²SCAN+rVV10 relaxation in VASP, 6 runs (136 to 138 atoms): 667 to 2,344 s each on 16 vCPUs (AMD EPYC, Intel Xeon).", "r²SCAN response to a field in VASP, 4 runs (136 to 138 atoms): 1,560 to 3,112 s each on 16 vCPUs (AMD EPYC).", "r²SCAN+rVV10 force constants in VASP, 4 runs (136 to 138 atoms): 840 to 1,580 s each on 16 vCPUs (AMD EPYC, Intel Xeon).", "r²SCAN+rVV10 elastic constants in VASP, 6 runs (136 to 138 atoms): 1,095 to 2,507 s each on 16 vCPUs (AMD EPYC, Intel Xeon).", "HSE06 levels in VASP, 4 runs (136 to 138 atoms): 105 to 169 s each on 16 vCPUs (AMD EPYC, Intel Xeon).", "r²SCAN optical spectrum in VASP, 4 runs (136 to 138 atoms): 496 to 952 s each on 16 vCPUs (AMD EPYC, Intel Xeon)."]}